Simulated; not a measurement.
{"formula": "Cu3TaTe4", "space_group": "P-43m", "property": "point defect", "of": {"defect": "interstitial Ta"}, "method": {"name": "HSE06 supercell at one k-point, with the atoms held where r²SCAN+rVV10 left them after a search in PBEsol, and corrected for its size", "program": "VASP 6.6.1, with our DFT code for the band gap and the permittivities, and pydefect 0.10.1 for the correction", "known_error": "This sort of defect wasn't checked systematically, but donors' levels deeper than 0.1 eV were 0.3 eV from measured ones on average, and anion vacancies' 0.5 eV."}, "notes": ["Charges from +3 to −1 were calculated, in a supercell of 48 atoms whose images lie 10.2 Å apart. There, at one mean-value k-point, away from Γ, VASP relaxed 14 defect structures with PBEsol, and then, with r²SCAN+rVV10, the best at each charge that the defect held. A relaxation stops, often at its first step in the second functional, once it is predicted to gain under 4 meV more in the first or 8 meV in the second, and that gain is counted. One that runs out of steps may have up to 50 meV left. The size correction (after Kumagai and Oba) uses a static permittivity of 9.2.", "Where Ta has a partly filled d or f shell, its levels are less sure, since its structures and spins come from semilocal functionals, and a hybrid too can misplace such a shell.", "Each charge's spin was chosen at a k-point that splits degenerate levels, and in PBEsol unless another came close there, so a higher one may be the true one. Only its likeliest places were calculated, so a lower one may have been missed. Only the nearest neighbours are listed, so longer bonds may be left out.", "The remaining notes are on the crystal's structure and ground state.", "r²SCAN+rVV10 puts Cu's and Ag's filled d levels too high, so such a compound's gap is typically 0.6 to 1.1 eV too narrow, and can close."], "structure": {"cell": {"a": 5.903}, "sites": [["Cu", "3c", 0, 0.5, 0.5], ["Ta", "1b", 0.5, 0.5, 0.5], ["Te", "4e", 0.2409, 0.2409, 0.2409]], "relaxed_in": "r²SCAN+rVV10", "starting_structure": "a calculated one from the Materials Project"}, "values": {"host_band_gap_eV": 1.72, "stable_charges": [2, 1, 0, -1], "transition_levels": [{"charges": "+2/+1", "above_valence_band_eV": 0.42, "below_conduction_band_eV": 1.3}, {"charges": "+1/0", "above_valence_band_eV": 1.17, "below_conduction_band_eV": 0.54}, {"charges": "0/-1", "above_valence_band_eV": 1.53, "below_conduction_band_eV": 0.19}]}, "ground_state": {"method": "r²SCAN+rVV10", "program": "our DFT code", "energy_above_hull_meV_per_atom": 0, "magnetic_order": "none"}, "notes_on_the_results": {"notes": ["VASP then ran HSE06 on five of the defect's structures and on the perfect cell, with the atoms held. Those are the states that were stable in r²SCAN or might become so, with any other spin that lay lowest in PBEsol but that neither of the two could hold, and the hybrid hasn't tested any other charge. The valence-band top is the perfect cell's highest level, moved by r²SCAN's step from its k-point to the true top, and the gap of 1.7 eV is HSE06's by our DFT code. These values leave out spin–orbit coupling, which narrows the ground state's gap by 0.09 eV.", "As the Fermi level rises through the gap, the defect's charge goes from +2 to +1, then 0, then −1. (+2/+1) lies 0.42 eV above the valence-band top and 1.30 eV below the conduction-band bottom. (+1/0) lies 1.17 eV above the valence-band top and 0.54 eV below the conduction-band bottom. (0/−1) lies 1.53 eV above the valence-band top and 0.19 eV below the conduction-band bottom.", "Counting from the valence-band top, the study from r²SCAN+rVV10's energies, in the same gap, has (+3/+2) at 0.06 eV; (+2/+1) at 0.49 eV; (+1/0) at 1.13 eV; (0/−1) at 1.47 eV.", "At a charge of +2, with one unpaired electron and 58% of the atoms' spin on one Ta, it has 3 Cu at 2.66 Å, 1 Ta at 2.71 Å and 6 Te at 2.94 to 2.99 Å. At a charge of +1, with two unpaired electrons and 56% of the atoms' spin on one Ta, it has 3 Cu at 2.68 Å, 1 Ta at 2.70 Å and 6 Te at 2.92 to 3.01 Å. At a charge of 0, with one unpaired electron and 57% of the atoms' spin on one Ta, it has 1 Ta at 2.65 Å, 3 Cu at 2.68 Å and 6 Te at 2.88 to 3.04 Å. At a charge of −1, it has 1 Ta at 2.62 Å, 3 Cu at 2.70 Å and 6 Te at 2.88 to 3.03 Å."]}, "run_times": {"this_property": ["Our DFT code, r²SCAN single point, 2 runs (8 atoms): 6 s (54 k-points) and 14 s (256 k-points) on 4 vCPUs.", "Our DFT code, r²SCAN single point with band energies, 3 runs (8 atoms): from 7 s (5×5×5 k-mesh, bands at 4 k-points) to 19 s (54 k-points, bands at 29 k-points) on 4 vCPUs, summing to 38 s.", "Our DFT code, HSE06 single point with band energies (8 atoms, 5×5×5 k-mesh, bands at 6 k-points): 1.9 min on 16 vCPUs (Intel Xeon).", "Our DFT code, r²SCAN DFPT Γ-point phonons, permittivity and Born charges with their ground state (8 atoms, 5×5×5 k-mesh, further k-points of its own for the field's response): 22 s on 16 vCPUs (AMD EPYC).", "pydefect, finite-size charge corrections, 22 runs: 2 s each on 4 vCPUs, summing to 44 s.", "Its runs, timed or not, include those on the perfect crystal, and the semilocal search for the defect's structures."]}}